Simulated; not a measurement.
{"film": "amorphous In–Si–Zn oxide (In:Si:Zn = 3:1:2)", "defect": "one H in an oxygen vacancy", "series": "Single H atoms in oxygen vacancies in amorphous In–Si–Zn oxide (In:Si:Zn = 3:1:2), from site to site", "method": "Plane-wave PAW DFT in our DFT code, at the one k-point (¼, ¼, ¼) and at the film's own fixed lattice. r²SCAN found the structures, with the middle of a smooth cutoff at 330 eV in the searches and then at 540 eV. HSE06, DD-PBE0 and HISS are single points at those structures, at 510 eV. DD-PBE0 has 1/ε∞ = 0.282 of exact exchange, by the film's calculated ε∞, and HISS is a double range-separated hybrid. An even number of electrons was relaxed without spin, and then tested for a lower magnetic state in r²SCAN, but in the hybrids only at saddles with a narrow gap. \"HSE06, relaxed\" is no single point, but has each structure converged again in HSE06. At each charge DFT relaxed starting structures about the site, and for a full shell that stayed there a learned potential proposed more. The lowest form at the site was taken, which needn't be the lowest in the cell. Where hops were searched, it then settled, step by step, into any lower minimum that it reaches with its electrons kept, either over less than 0.2 eV or, if that minimum is no hop away, by a way no higher than its lowest hop. Values are for the settled form unless they say otherwise. Only forms with the H on metal were searched, and a hydroxyl beside trapped electrons may lie lower, as one did by 1.1 eV in r²SCAN in a cell of amorphous SnO₂. Further electrons count as the defect's if a metal within 4.2 Å of the H has a good share of them, so their trap may be a new bond beside it. Some starts at −1 moved metals, an O or the H by 1 to 3 Å to make room for one, and how fast such a form arises is unknown. The learned potential followed up only the first round of those starts, and only where that gave a new or lower form. A formation energy has the Fermi level at the conduction edge, counts O from ½O₂ and H from ½H₂ at rest, and has Kumagai and Oba's correction for a charge's images. A level (q/q′) is the Fermi level at which those charges tie. Levels are counted from the same method's conduction edge in the perfect cell, with its atoms at rest, so a negative one is in the gap and a positive one in the band. That edge is at Γ, from a 2×2×2 mesh. Electrons that spread over more than a quarter of the atoms are the band's, and give no value. Atoms' shares and charges, lengths and harmonic wavenumbers are r²SCAN's. A free energy adds the ideal gas and three modes for each atom that comes or goes, and no other change in the film's vibrations or edges. To see whether the glass itself had relaxed, each full shell's form was undone, with any missing O put back in the best of up to 25 holes. A form one hop away wasn't, and may include such a gain. It's the end of one of the lowest few hops, and others may end lower. A metal counts as bonded to O and to H within 2.65 and 2.45 Å for In, 2.15 and 1.95 Å for Si and 2.5 and 2.25 Å for Zn. A bond to O is broken or made if it passes that by 0.15 Å on both sides. Coordinates are in Å from the O, the vacant site, the H or the middle of two H.", "film's_making": "The film is modelled by 6 cubic and periodic cells of 145 atoms, with no surface and no hydrogen of their own. They're fully oxidised (In at +3, Si at +4, Zn at +2), so no cation dopes them, and they have no carriers. A learned potential cooled each from a melt, at 30 K/ps from 1,900 to 700 K, at no pressure. Its cations began mixed at random, and cells so small can't show whether they would separate. r²SCAN relaxed the cells to zero pressure, though a cube keeps a shear stress, mostly of 1 to 2 GPa, and aged them: it put a vacancy (neutral, and +2) or a proton at each O, or a hydride beside each metal atom, relaxed, undid that and relaxed again, and kept forms that were over 0.04 eV lower with no O–O or metal–metal bond. A wider search can still find lower ones. A sputtered or ALD film isn't made so, and its structure may differ.", "known_errors": "A random sample of defects was repeated, across some tens of amorphous oxides of In or Sn with various other cations. At the same structures, 34 r²SCAN levels differed in VASP by 0.03 eV, and 70 formation energies by 0.05 (root mean squares; 2 and 4% of the gap). From each method's conduction edge, 136 levels lay on average 0.53 eV higher in r²SCAN than in the RPA with G₀W₀'s edge, and 0.38 higher in HSE06 (20 and 14% of G₀W₀'s gap). DD-PBE0's and HISS's differed from the RPA's by 2 and 4% of it (root mean squares), though their gaps are 19 and 23% wider. None of those was a one-electron level, or that of a hydroxyl's own search. The following tests are of the same methods in amorphous In–Ga–Zn oxides, and not in this film. At 34 sites r²SCAN's search was repeated with twice the effort and another seed. Of their 60 forms, 49 kept their energy within 0.05 eV. Seven came out lower, by up to 0.4 eV (about 30% of r²SCAN's gap), and four higher, by up to 0.75. Forms in five compositions were relaxed again in cells eight times as large, in r²SCAN at the lower cutoff and with no new search. Some bare vacancies then gave their electrons to the band, and fell by 0.4 to 1.5 eV (30% of r²SCAN's gap or more), so the small cell can hold forms that a film wouldn't. They were all three neutral ones whose filled level lay within 0.3 eV of the conduction edge, three of 13 from there to 0.7, and seven of nine at +1 within 0.6, but none of 13 deeper forms. With electrons kept at the defect, 39 levels moved by 0.05 eV (root mean square; 4% of that gap), and 81 formation energies by 0.06, but 20 others, in which more than five atoms move over 0.5 Å, by 0.18 (15%). Those tests were made before starts that rearrange the film were added at −1. With about twice the starts, that form's energy then stayed within 0.05 eV at 11 of 16 sites, fell at two, by up to 0.7 eV (about half of r²SCAN's gap), and rose at three, by up to 0.5. In cells eight times as large, 20 forms with two electrons trapped beside one H were relaxed again too. Five of the nine whose filled level lay over r²SCAN's conduction edge or within 0.3 eV of it gave them to the band, but none of 11 deeper ones. With their electrons kept, their levels moved by 0.05 eV (root mean square; 3% of r²SCAN's gap).", "lab_check": "Nothing that this method gives for defects in this film has been checked against measurements. Against six measured amorphous oxides with Sn or Mg, HSE06's gaps were on average 31% too narrow, and HISS's and DD-PBE0's 12 and 15% off (root mean squares). What follows is of the same method in oxides of In, Ga and Zn alone. We found no measured thermodynamic level or formation energy of this defect in an amorphous film, so those and their trends with composition are unchecked. In crystalline ZnO, r²SCAN makes H on an O site a shallow donor, as is observed. Five of hydrogen's harmonic wavenumbers in crystalline ZnO and In₂O₃ were 5.3% from measured ones in r²SCAN (root mean square, with the stretches' anharmonicity taken out), which just misses our bar of 5%. This defect's two were 8% low and 5% high. HSE06's gap of amorphous InGaZnO₄ is 21% under measured ones, and DD-PBE0's and HISS's are 8 to 9% over.", "cell": {"atoms": "In30 Si10 Zn20 O85", "side_Å": 12.24, "film's_density_g/cm³": 5.81}, "site": "cell 3, site 84 (In2Zn), an O that was chosen at random, apart from its cell's others", "that_O_in_the_perfect_film": {"its_metals_(and_how_many_O_each_has)": "Zn at 1.93 Å (5 O), In at 2.09 Å (6 O), In at 2.21 Å (5 O)", "Bader_charge_e": -1.3, "electron's_potential_energy_over_the_mean_at_O_eV": 0.85}, "cell's_gap_eV": {"r²SCAN": 1.43, "HSE06": 2.52, "DD-PBE0": 3.53, "HISS": 3.43, "HSE06, relaxed": 2.62}, "calculated_static_permittivity_in_the_correction": 13.3, "charges": [{"charge": "+1", "starting_structures": "28", "hydrogen_is": "H on metal", "hydrogen": [{"nearest_O_Å": 2.788, "its_metals": "Zn at 1.72 Å (4 O), In at 2.04 Å (5 O)", "Bader_charge_e": -0.48}], "film's_change": {"furthest_move": "O by 0.43 Å", "bonds_broken": "1 In–O", "bonds_made": "1 In–O and 1 Zn–O"}, "H's_wavenumbers_cm⁻¹": [1378, 700, 571], "formation_energy_eV": {"r²SCAN": 2.52, "HSE06": 2.56, "DD-PBE0": 3.02, "HISS": 3.17, "HSE06, relaxed": 2.61}, "of_which_the_images'_correction_in_r²SCAN_eV": 0.1, "to_add_for_a_free_energy_eV": {"note": "Those two gases can't be in equilibrium together. In H₂, water sets a far lower potential for O, which wasn't calculated."}}, {"charge": "0", "starting_structures": "7, of which 5 gave electrons to the conduction band", "hydrogen_is": "H on metal", "hydrogen": [{"nearest_O_Å": 2.85, "its_metals": "Zn at 1.73 Å (3 O), In at 2.04 Å (5 O)", "Bader_charge_e": -0.49}], "from_the_chosen_site_Å": 0.26, "film's_change": {"furthest_move": "O by 1.71 Å", "move_over_0.5_Å": "5 O, 3 Zn and 1 In", "bonds_broken": "4 In–O and 5 Zn–O", "bonds_made": "3 In–O and 5 Zn–O"}, "trapped_electrons'_Kohn–Sham_level_eV": {"r²SCAN": -0.29, "HSE06": -0.84, "DD-PBE0": -1.73, "HISS": -1.4, "HSE06, relaxed": -0.86}, "formation_energy_eV": {"r²SCAN": 4.49, "HSE06": 4.38, "DD-PBE0": 4.45, "HISS": 4.8, "HSE06, relaxed": 4.39}}, {"charge": "−1", "starting_structures": "121, of which 82 gave electrons to the conduction band, 13 were passed over, as undoing such a form left the glass itself lower, 6 trapped their charge elsewhere in the film and 4 went to another place or bonding", "hydrogen_is": "H on metal", "hydrogen": [{"nearest_O_Å": 2.829, "its_metals": "Zn at 1.72 Å (3 O), In at 2.03 Å (5 O)", "Bader_charge_e": -0.49}], "from_the_chosen_site_Å": 0.29, "film's_change": {"furthest_move": "O by 1.74 Å", "move_over_0.5_Å": "5 O, 4 Zn and 1 In", "bonds_broken": "4 In–O and 6 Zn–O", "bonds_made": "2 In–O and 5 Zn–O"}, "atoms_within_3.5_Å_xyz": "H 0.00 0.00 0.00; Zn 1.27 1.14 -0.23; In -0.87 -1.82 -0.17; In 1.27 -0.65 2.44; O -2.57 -0.89 0.77; O 2.59 0.06 -1.16; O 0.01 -2.24 1.84; O 2.36 0.90 1.46; O -0.17 1.03 2.74; O 0.56 2.78 -0.99; Zn -2.91 0.14 -1.02; O 0.49 -2.60 -1.58; Zn -1.64 2.61 -0.94; In -2.33 0.81 2.12; O -2.22 -1.47 -1.91; O -1.96 1.47 -2.45", "H's_wavenumbers_cm⁻¹": [1387, 692, 585], "trapped_electrons'_Kohn–Sham_level_eV": {"r²SCAN": -0.23, "HSE06": -0.8, "DD-PBE0": -1.68, "HISS": -1.29, "HSE06, relaxed": -0.88}, "of_which_the_images'_correction_in_r²SCAN_eV": 0.1, "to_add_for_a_free_energy_eV": {"note": "Those two gases can't be in equilibrium together. In H₂, water sets a far lower potential for O, which wasn't calculated."}}], "stable_charge_at_the_conduction_edge,_before_any_hop": {"r²SCAN": "+1", "HSE06": "+1", "DD-PBE0": "+1", "HISS": "+1", "HSE06, relaxed": "+1"}, "those_methods_agree_on_it": true, "formation_energy_of_this_site's_vacancy_with_no_H,_before_any_settling_elsewhere,_by_charge_eV": {"+2": {"r²SCAN": 2.83, "HSE06": 3.02, "DD-PBE0": 3.93, "HISS": 4.09, "HSE06, relaxed": 3.1}, "0": {"r²SCAN": 3.48, "HSE06": 3.3, "DD-PBE0": 3.39, "HISS": 3.81, "HSE06, relaxed": 3.31}}, "energy_of_filling_it_from_H₂,_for_each_H,_with_electrons_at_the_conduction_edge_eV": {"from charge 0 to +1": {"r²SCAN": -0.96, "HSE06": -0.74, "DD-PBE0": -0.37, "HISS": -0.64, "HSE06, relaxed": -0.7}, "from charge +2 to +1": {"r²SCAN": -0.3, "HSE06": -0.46, "DD-PBE0": -0.92, "HISS": -0.92, "HSE06, relaxed": -0.49}}, "notes": ["At charge 0, in r²SCAN, the highest filled level lies over the conduction edge or within 0.6 eV of it, so in a larger cell the band may take its electrons.", "At charge −1, in r²SCAN, the highest filled level lies over the conduction edge or within 0.3 eV of it, so in a larger cell the band may take its electrons.", "At charge −1, a start whose charge was trapped further off, and so doesn't count as this defect's, lay 1.0 eV lower in the search.", "At charge −1, the film doesn't go back once the defect is undone, but in r²SCAN stays 0.82 eV over where it began."], "note_on_the_runs": "A run of rough relaxations has up to four, with the time of all and the steps of the longest.", "run_times": ["rough r²SCAN relaxations of a search, in our DFT code, 78 runs (145 atoms): 105 to 1,535 s each on 4 vCPUs (AMD EPYC, AMD EPYC 9755, Intel Xeon).", "relaxations with a learned potential, and not DFT, 2 runs (145 atoms): 8 to 9 s each on one shared H100.", "r²SCAN relaxation and single point, in our DFT code, 6 runs (145 atoms): 112 to 773 s each on 8 vCPUs (AMD EPYC, AMD EPYC 9755, Intel Xeon).", "single points in HSE06, DD-PBE0, HISS, with the search for lower states, in our DFT code, 4 runs (145 atoms): 36 to 154 s each on one H100.", "HSE06 relaxation and single point, in our DFT code, 2 runs (145 atoms): 280 to 286 s each on 16 vCPUs (AMD EPYC).", "single points in HSE06, DD-PBE0, HISS, with the search for lower states, in our DFT code (145 atoms): 582 s on 16 vCPUs (AMD EPYC).", "r²SCAN force constants by finite differences, in our DFT code, 3 runs (145 atoms): 141 to 242 s each on 8 vCPUs (AMD EPYC, AMD EPYC 9755, Intel Xeon).", "HSE06 relaxation and single point, in our DFT code, 3 runs (145 atoms): 20 to 63 s each on one H100.", "the molecule O₂ in each method, in our DFT code (2 atoms): 42 s on one H200.", "the molecule H₂ in each method, in our DFT code (2 atoms): 59 s on one H200.", "single points in r²SCAN, HSE06, DD-PBE0, HISS, with the search for lower states, in our DFT code (145 atoms): 94 s on one H100.", "single points in HSE06, with the search for lower states, in our DFT code (145 atoms): 30 s on one H100."]}